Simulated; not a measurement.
{"formula": "LiNbO3", "space_group": "R3c", "property": "point defect", "of": {"defect": "Al on Li's site"}, "method": {"name": "DD-RSH-CAM supercell at one k-point, with the atoms relaxed from where r²SCAN left them after a search in PBEsol, and corrected for its size, with r²SCAN's changes of energy in a larger supercell of 190 atoms", "program": "VASP 6.6.1, with our DFT code for the band gap and the permittivities, and pydefect 0.10.1 for the correction", "known_error": "This sort of defect wasn't checked systematically, but donors' levels deeper than 0.1 eV were 0.4 eV from measured ones on average, and anion vacancies' 0.2 eV; those tests had no larger supercell and no relaxation in the hybrid. This method failed a later check on impurities of many sorts, though it would have passed without the cases in Ge. It missed 6 of 24 measured levels, and we allowed at most a fifth. With each missed one put at a band edge, it was off by 19% of the gap on average, and a guess of mid-gap by 28%. That leaves out 82 more, which it hadn't settled or hadn't been run for. Of the 17 in hosts other than Ge it missed 3, and was off by 14%, against that guess's 25%."}, "notes": ["Charges from +2 to 0 were calculated, in a supercell of 80 atoms whose images lie 10.3 Å apart. There, at one mean-value k-point, away from Γ, VASP relaxed twelve defect structures with PBEsol, and then, with r²SCAN, the best at each charge that the defect held. A relaxation stops, often at its first step in the second functional, once it is predicted to gain under 4 meV more in the first or 8 meV in the second, and that gain is counted. One that runs out of steps may have up to 50 meV left. The size correction (after Kumagai and Oba) uses a static permittivity of 24 to 39 by axis.", "Only the nearest neighbours are listed, so longer bonds may be left out.", "The remaining notes are on the crystal's structure and ground state.", "In a wide-gap oxide of Ti, V, Nb, Ta, Mo or W, the gap in r²SCAN is typically 0 to 15% below the measured edge of absorption, by our tests."], "caution": "Some of these results are doubtful; see the notes after them.", "structure": {"cell": {"a": 5.137, "c": 13.885}, "sites": [["Li", "6a", 0, 0, 0], ["Nb", "6a", 0, 0, 0.2178], ["O", "18b", 0.0448, 0.3436, 0.2808]], "relaxed_in": "r²SCAN", "starting_structure": "a measured one from the Crystallography Open Database"}, "values": {"host_band_gap_eV": 6.21, "stable_charges": [2, 1, 0], "further_charges_may_be_stable": true, "transition_levels": [{"charges": "+2/+1", "above_valence_band_eV": 4.96, "below_conduction_band_eV": 1.25}, {"charges": "+1/0", "above_valence_band_eV": null, "below_conduction_band_eV": null}], "capture_of_a_carrier": {"charge_before": 1, "captures": "hole", "zero_phonon_line_eV": 4.96, "relaxation_energy_eV": 0.87, "mean_phonon_energy_meV": 94, "huang_rhys_factor": 9.2, "classical_barrier_to_nonradiative_capture_eV": 4.85, "emission_peak_if_radiative_eV": 4.1, "emission_width_at_300_K_eV": 0.69}}, "ground_state": {"method": "r²SCAN", "program": "our DFT code", "energy_above_hull_meV_per_atom": 0, "magnetic_order": "none"}, "notes_on_the_results": {"notes": ["VASP then relaxed the perfect cell and three of the defect's structures in DD-RSH-CAM, on the same lattice. The perfect cell's atoms moved by up to 0.04 Å, which gained 0.47 eV, and the defect's structures were given the same moves beforehand. The valence-band top is the perfect cell's highest level, moved by r²SCAN's step from its k-point to the true top. The gap of 6.21 eV is DD-RSH-CAM's by our DFT code on r²SCAN's structure, plus the 0.15 eV by which relaxing widened it at the cell's k-point. DD-RSH-CAM's share of exact exchange falls from 100% at short range to 20% at long range, which is the inverse of the crystal's electronic permittivity, and is half way between at 0.3 Å. Where a band edge is made of d levels whose shell isn't full, DD-RSH-CAM's gap can be far too wide: by 1 to 3 eV in the monoxides from MnO to NiO (Liu et al., 2020, J. Phys.: Condens. Matter 32, 015502). In our tests it is 0.7 eV too wide in TiO₂, whose shell is empty, and in LiCoO₂, whose cobalt has no moment, it is 6.5 eV where HSE06 gives 4.2.", "With r²SCAN, VASP also relaxed the states that are stable or nearly so in a larger supercell, of 190 atoms whose images lie 13.7 Å apart, and corrected them likewise. That changed their energies by −0.07 eV at +2 and +0.07 eV at +1. DD-RSH-CAM wasn't run in that cell, and its energies at those charges are given the same changes. A still larger cell might move a level by up to as much again, either way.", "As the Fermi level rises through the gap, the defect's charge goes from +2 to +1, then 0. (+2/+1) lies 4.96 eV above the valence-band top and 1.25 eV below the conduction-band bottom. (+1/0) isn't settled: at a charge of 0, a further electron may well be held like the one before it, but this method can't show by how much. It isn't known whether the defect can turn negative.", "Counting from the valence-band top, the study from r²SCAN's energies, in HSE06's gap of 5.0 eV, has (+2/+1) at 4.41 eV; (+1/0) not settled. That puts (+2/+1) 0.62 eV below HSE06's conduction-band bottom. That study's energy at a charge of +1 isn't plain r²SCAN's, whose self-interaction tends to spread a carrier. The trapped electron's energy is taken from its orbital, as calculated in the same structure without that carrier.", "At a charge of +2, it has 6 O at 1.89 to 1.96 Å, where Li had 6 O at 2.08 to 2.26 Å. At a charge of +1, with one unpaired electron and 78% of the atoms' spin on one Nb, it has 6 O at 1.89 to 1.98 Å, where Li had 6 O at 2.08 to 2.26 Å.", "The defect's own relaxation in DD-RSH-CAM gained 0.06 eV at +2 and 0.29 eV at +1. With self-interaction taken out, the study in r²SCAN traps an electron 0.62 eV from the conduction-band bottom, at a charge of +1. Methods can differ by half an eV or more on such a carrier, even on one structure.", "At a charge of +1 the defect can capture a hole from the valence-band top, which frees 4.96 eV. The atoms then move, by 1.5 amu^½ Å in mass-weighted distance, and give 0.87 eV to phonons, so the emission peaks at 4.10 eV. Of that relaxation, 0.20 eV is the correction for the cell's size, mostly for the ions' polarisation beyond it. The motion and its forces are only those within the cell. By the forces that set off that motion, the phonons' mean energy is 94 meV, and so the Huang–Rhys factor is 9.2. That makes the band 0.67 eV wide at half its height in the cold, and 0.69 eV at 300 K. The two states' parabolas cross 4.8 eV up, which is the classical barrier to capture without light. Any error in DD-RSH-CAM's gap passes into these energies. Stiff modes rule the phonons' mean energy, so the Huang–Rhys factor is a lower bound. This hybrid's light wasn't checked against measurement.", "The functionals r²SCAN, HSE06 and DD-RSH-CAM agree that this defect can turn positive (a donor level), and that it is stable at a charge of +2, +1 and 0. A level counts here however deep it is, and needn't dope the crystal. Further charges may be stable in each. The one level that can be compared is (+2/+1): r²SCAN, HSE06 and DD-RSH-CAM put it 88%, 86% and 80% of the way up their gaps, and differ by 8% of the gap. Levels that aren't settled in r²SCAN, HSE06 or DD-RSH-CAM are left out of this comparison, and the functionals may differ more on those. These results aren't independent: each hybrid starts from r²SCAN's structures and spins and tries no other charge, and r²SCAN takes HSE06's band edges.", "Across a series of dopants on Li's site in this crystal, r²SCAN, HSE06 and DD-RSH-CAM mostly agree on the trend of the levels that all three give as values. Among 10 dopants, 13 pairs of those levels have the same charges and lie at least 5% of the gap apart in some functional, and all three put 11 of these pairs in the same order. That leaves out any level that one of them doesn't settle, on which they may agree less. On whether a dopant can turn positive, negative, both or neither anywhere in the gap, they agree for 7 of the 7 whose stable charges all three give."]}, "run_times": {"this_property": ["Our DFT code, r²SCAN DFPT permittivity and Born charges with their ground state (10 atoms, 108 k-points, further k-points of its own for the field's response): 11 s on 4 vCPUs (Intel Xeon).", "Our DFT code, RPA@r²SCAN dielectric matrix at one q-point with its ground state (10 atoms, 4 k-points, 950 empty bands, 150 eV screening cutoff): 3 s on 16 vCPUs (AMD EPYC).", "Our DFT code, DD-RSH-CAM single point (10 atoms, 4×4×4 k-mesh): 25 s on 16 vCPUs (AMD EPYC).", "Our DFT code, DD-RSH-CAM's screened stand-in single point with band energies (10 atoms, 4×4×4 k-mesh, bands at 5 k-points): 25 s on 16 vCPUs (AMD EPYC).", "Our DFT code, r²SCAN single point (10 atoms, 108 k-points): 6 s on 4 vCPUs (AMD EPYC).", "Our DFT code, HSE06 single point with band energies (10 atoms, 4×4×4 k-mesh, bands at 5 k-points): 23 s on 16 vCPUs (AMD EPYC).", "Our DFT code, r²SCAN single point with band energies (10 atoms, 6×6×6 k-mesh, bands at 4 k-points): 8 s on 4 vCPUs (AMD EPYC).", "Our DFT code, r²SCAN DFPT Γ-point phonons, permittivity and Born charges with their ground state (10 atoms, 108 k-points, further k-points of its own for the field's response): 26 s on 4 vCPUs (AMD EPYC 9R45).", "pydefect, finite-size charge corrections, 24 runs: 2 to 5 s each on 4 vCPUs, summing to 68 s.", "Its runs, timed or not, include those on the perfect crystal, and the semilocal search for the defect's structures."]}}